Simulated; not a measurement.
{"formula": "Y5GaSe4", "space_group": "I4/m", "property": "band gap", "method": {"name": "HSE06, without phonons or spin–orbit coupling", "program": "dft", "known_error": "In our tests HSE06 closed several narrow gaps, of up to 0.3 eV, and an optical one of 0.75 eV. A zero can also be false where the real crystal has a lower symmetry."}, "notes": ["The calculation keeps the crystal's symmetry, so it could miss a gap that needs orbitals or charges to order, or atoms to pair."], "structure": {"cell": {"a": 9.196, "c": 5.784}, "sites": [["Y", "2a", 0, 0, 0], ["Y", "8h", 0.2087, 0.4029, 0], ["Ga", "2b", 0, 0, 0.5], ["Se", "8h", 0.0971, 0.6974, 0]], "relaxed_in": "r²SCAN", "starting_structure": "a calculated one from the Alexandria database"}, "values": {"band_gap_eV": 0.0}, "ground_state": {"method": "r²SCAN", "program": "dft", "energy_above_hull_meV_per_atom": 0, "band_gap_eV": 0.0, "magnetic_order": "none"}, "run_times": {"this_property": ["HSE06 single point with band energies (10 atoms, 81 k-points, bands at 5 k-points): 2.1 min on 16 vCPUs (AMD EPYC)."]}}